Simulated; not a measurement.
{"formula": "Pd3Cu", "space_group": "Pm-3m", "property": "shifts of the vibrations at Γ with pressure", "method": {"name": "harmonic modes at Γ, from force constants by perturbation theory in r²SCAN, in cells with 2% less and more volume, with the shape and atoms relaxed", "program": "The DFT code, with our own scripts for the modes and their slopes", "known_error": "In our only test on a metal, Sb, the slope was nearly twice the measured one, while in 14 insulators without moments, half of 62 measured slopes, all under 10 cm⁻¹ per GPa, were met within 0.4."}, "notes": ["A Grüneisen parameter is −d ln ν/d ln V, and a slope is that times the frequency over the bulk modulus, both at zero pressure and 0 K.", "In our tests, two codes' Grüneisen parameters differed by up to 0.15 for lines above 170 cm⁻¹, and mostly by up to 0.4 for those from 90 to 150, and none under 90 was compared. For a line near 90 cm⁻¹ that pressure softens fast, they were −5.9 and −4.4.", "In our tests on 20 non-magnetic metals in r²SCAN, 1.5 times the k-points along each axis changed the highest line's Grüneisen parameter by 3% or less in 18, and by 10 and 14% in the other two.", "The k-points can move a metal's low modes far: in our tests a denser mesh raised one by half in one metal, and made a large imaginary one real in another."], "caution": "Some of these results are doubtful; see the notes after them.", "structure": {"cell": {"a": 3.837}, "sites": [["Pd", "3c", 0, 0.5, 0.5], ["Cu", "1a", 0, 0, 0]], "relaxed_in": "r²SCAN", "starting_structure": "a calculated one from the Alexandria database"}, "values": {"highest_mode_slope_cm-1_per_GPa": 3.1, "highest_mode_gruneisen_parameter": 2.43, "least_gruneisen_parameter_of_modes_from_50_cm-1": 2.2, "modes": [{"frequency_cm-1": 147, "symmetry": "T2u", "allowed_in": "neither Raman nor infrared", "gruneisen_parameter": 2.2, "slope_cm-1_per_GPa": 1.8, "kinetic_energy_and_motion": "Pd 100%"}, {"frequency_cm-1": 158, "symmetry": "T1u", "allowed_in": "infrared", "gruneisen_parameter": 2.5, "slope_cm-1_per_GPa": 2.2, "kinetic_energy_and_motion": "Cu 74%, Pd 26%"}, {"frequency_cm-1": 229, "symmetry": "T1u", "allowed_in": "infrared", "gruneisen_parameter": 2.43, "slope_cm-1_per_GPa": 3.1, "kinetic_energy_and_motion": "Pd 90%"}], "bulk_modulus_GPa": 179}, "ground_state": {"method": "r²SCAN", "program": "dft", "energy_above_hull_meV_per_atom": 0, "magnetic_order": "none"}, "notes_on_the_results": {"notes": ["If it's really a metal, free electrons largely hide the infrared lines.", "A separate calculation of its harmonic spectrum, by frozen waves, found no imaginary mode at its own wavevectors.", "The remaining notes are on the crystal's structure and ground state.", "Learned potentials relaxed some other structures of this formula and put them higher, and DFT didn't calculate them, so one may still be lower."]}, "run_times": {"this_property": ["r²SCAN relaxation in a fixed cell, 3 runs (4 atoms, 3,456 k-points, 1 step): 14 to 15 s each on 4 vCPUs (Intel Xeon), summing to 43 s.", "r²SCAN DFPT Γ-point phonons with their ground state, 3 runs (4 atoms, 3,456 k-points): 98 s to 5.3 min each on 16 vCPUs, summing to 10 min.", "Together these used 2.8 vCPU-hours."]}}